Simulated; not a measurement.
{"formula": "Li3Tb2ErSe6", "space_group": "C2/m", "property": "refractive index and optical absorption", "method": {"name": "r²SCAN by independent particles, moved to HSE06's gap, without excitons, local fields, phonons or spin–orbit coupling", "program": "our DFT code", "known_error": "We have no test with 4f electrons held in the core, and in our tests on 54 other crystals with direct gaps over 1.2 eV, it missed the refractive index measured below the gap by 3% on average."}, "notes": ["The 4f electrons of Tb and Er are held in the core, so every transition from or to them is missing, and the real crystal can absorb light below these onsets.", "The onsets share the error of HSE06's gap. In our tests on six semiconductors with 4f electrons in the core, HSE06's gap was narrower than the measured one, mostly an edge of absorption, by 0.35 eV on average and by up to 0.6.", "Coordinates of k are in the reciprocal axes of the conventional cell.", "The remaining notes are on the crystal's structure and ground state.", "Tb and Er are calculated as trivalent, with their 4f electrons held in the core, so those moments and levels are left out. Their PAW files are pslibrary's, regenerated with an added f projector that was set by agreement with VASP.", "The gap in r²SCAN is typically 20 to 30% too narrow, by our tests."], "caution": "Some of these results are doubtful; see the notes after them.", "structure": {"cell": {"a": 7.024, "b": 12.165, "c": 6.899, "beta": 109.83}, "sites": [["Li", "2a", 0, 0, 0], ["Li", "4g", 0, 0.3342, 0], ["Tb", "4h", 0, 0.1667, 0.5], ["Er", "2d", 0, 0.5, 0.5], ["Se", "4i", 0.2537, 0, 0.7508], ["Se", "8j", 0.2488, 0.335, 0.7515]], "relaxed_in": "r²SCAN", "starting_structure": "a calculated one from the Alexandria database"}, "values": {"refractive_index_at_long_wavelengths": 2.47, "electronic_permittivity": 6.11, "refractive_index_at_589_nm": 2.64, "refractive_index_at_589_nm_by_polarisation": {"perpendicular to the ab plane": 2.54, "along b": 2.69, "along a": 2.69}, "birefringence_at_long_wavelengths": 0.11, "birefringence_at_589_nm": 0.15, "abbe_number": null, "onset_of_direct_absorption_at_1_per_μm_eV": 3.49, "onset_above_band_gap_eV": 1.15, "onset_of_direct_absorption_at_10_per_μm_eV": 3.55, "direct_absorption_at_589_nm_per_μm": 0, "efficiency_of_an_ideal_solar_cell_0.5_μm_thick_by_direct_absorption_percent": 0.9}, "ground_state": {"method": "r²SCAN", "program": "our DFT code", "energy_above_hull_meV_per_atom": 0, "magnetic_order_without_4f_moments": "none"}, "notes_on_the_results": {"notes": ["Every transition is moved up by 0.43 eV, which makes the least direct gap 2.94 eV, as in HSE06. The band gap in HSE06 is 2.34 eV, and without phonons nothing is absorbed between the two.", "The transition across r²SCAN's least direct gap, at the zone-boundary point k = (0.5, 0.5, −0.5), is forbidden or nearly so: its Kane energy 2|p|²/m is under 0.01 eV. The first transition at that point whose mean Kane energy is 1 eV or more lies 0.59 eV higher.", "Direct absorption that is under 1 per μm, but can still matter in a thick piece, begins at the least direct gap of 2.94 eV.", "The polarisations' onsets lie close together: their spread, from where one reaches 1 per μm to where all do, is 0.02 eV.", "Up to 10 eV, the mean ε₂, smoothed by 0.1 eV, has peaks of 12 at 4.0 eV and 11 at 6.4 eV.", "The mean index rises by 0.1526 from 656 to 486 nm, for an Abbe number of 10.8, which doesn't count, since with phonons the crystal would absorb some of that light across its indirect gap.", "Sunlight (AM1.5G) offers 8.3 mA/cm² above the band gap of 2.34 eV, of which a film 500 nm thick on a mirror, with no reflection at its front, absorbs 0.5 by direct transitions. With only the radiative loss of a perfect absorber with that gap, a film's efficiency would be 0.9%. With so indirect a gap a real film also absorbs with a phonon's help, as silicon does, and could be far more efficient."]}, "run_times": {"this_property": ["Our DFT code, HSE06 single point with band energies (12 atoms, 36 k-points, bands at 4 k-points): 3.0 min on 16 vCPUs (Intel Xeon).", "Our DFT code, r²SCAN single point with independent-particle optics (12 atoms, 4×4×4 k-mesh, 136 bands, k·p interpolation between the k-points): 3.4 min on 4 vCPUs (Intel Xeon).", "Our DFT code, r²SCAN single point with independent-particle optics (12 atoms, 4×4×4 k-mesh, 1 k-point for the optics, 39 empty bands): 46 s on 4 vCPUs (Intel Xeon).", "Together these used 64 vCPU-minutes."]}}